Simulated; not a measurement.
{"material": "ScPt₃ on GaN(000-1)", "family": "contacts to nitride semiconductors", "design": {"semiconductor": "GaN", "face": "(000-1)", "contact": "ScPt3"}, "name": "ScPt₃ on GaN(000-1)", "semiconductor": "GaN", "semiconductor_face": "(000-1)", "contact": "ScPt3", "contact_structure": "relaxed from COD 1523300", "contact_space_group": "Pm-3m", "spin": "none, so any magnetic order is left out", "terminating_element": null, "segregated_element": null, "method": "Periodic cells of alternating semiconductor and contact, each with two interfaces and its own orientation of the contact, which takes the strain. The learned potential PET-MAD chose each cell's endings and arrangement. Our DFT code then relaxed all but the semiconductor's middle in r²SCAN (PAW, 480 eV). A barrier joins r²SCAN's Fermi level to the bulk's HSE06 band edges through the electrostatic potential in that middle, with spin–orbit coupling in the valence edge. It is the named face's, and the interface energy is the mean of that face's and the opposite one's. The interface energy is against the bulk semiconductor and the strained contact, whose strain energy is the learned potential's, at the chemical potentials given, which are in the middle of any range that is left free, and against the pure element for any added atoms. That with no reservoir has each cell at the potentials that favour it least, of those that the two crystals allow. A relaxation has settled once its forces are under 0.12 eV/Å and the next step promises under 0.03 eV, or once they are under 0.35 eV/Å and two steps have gained under 0.03 eV.", "check_against_measurements": {"summary": "This method failed its comparison with measurements on such contacts. Against published electron barriers of 13 contacts on GaN and AlN, it was 1.16 eV off (root mean square), though studies of n-type and p-type layers differ by more than that among themselves. Within one study, the difference between two contacts was 1.00 eV off, which is worse than the 0.42 eV of predicting none. AlGaN₂, BN, most compounds and interface energies are unchecked. That comparison came before the search was made to favour stoichiometric faces, and a rerun of most of its cases was still worse than predicting none. The calculated gaps of GaN and AlN are 3.15 and 5.61 eV, against a measured 3.43 (Liu et al., MRS Proceedings) and 6.02 (Physical Review B 82, 075208, 2010). So these values are this method's, and aren't known to be a real contact's.", "properties": {}}, "notes": ["with one cell, the barrier is that of the arrangement found, and another search could give a different one", "on this polar face the barrier is rough, as the potential's slope in the semiconductor's middle is followed in a straight line to the face", "every interface is clean and at 0 K; the search lets the outer 3 to 4 Å of each crystal mix, which for a reactive metal can take up most or all of the contact, as that may be only 11 Å thick", "the search is short and can miss the lowest arrangement, and the barriers have no image lowering or band bending", "the k-mesh is shifted to leave out the zone's centre, so states at a band's very edge aren't sampled; a negative barrier means that the Fermi level lies in the band, and its size is rough", "VASP supplied the band edges' small steps from the k-mesh to the true extrema, and the spin–orbit shift", "in choosing the cells, any more or less N than a stoichiometric face has was priced at whichever end of the semiconductor's range of chemical potentials favours it least", "the search could add or remove outer atoms, so the element that meets the contact needn't be the one that usually ends this face"], "caution": "Some of these results are doubtful; see the notes after them.", "electron_barrier_eV": -0.35, "hole_barrier_eV": 3.5, "hse06_band_gap_eV": 3.15, "interface_energy_J_per_m2": 1.41, "interface_energy_with_no_reservoir_J_per_m2": 2.55, "values_are": "means over the cells", "cells_without_a_result": 0, "barrier_standard_error_eV": 0.27, "barrier_standard_error_is": "from the 0.27 eV by which such a contact's cells usually scatter", "chemical_potentials_against_the_elements_eV": {"Ga": -0.65, "N": -0.65, "Sc": -2.26, "Pt": -0.75}, "cells": [{"contact_face": "(111)", "contact_strains_percent": [-1.8, -1.8], "area_angstrom2": 26.4, "formula": "Ga27N27Pt16Sc7", "electron_barrier_eV": -0.35, "hole_barrier_eV": 3.5, "interface_energy_J_per_m2": 1.41, "rough_electron_barrier_at_the_opposite_face_eV": 1.94, "k_mesh": [6, 6, 1], "largest_force_eV_per_angstrom": 0.102, "relaxation_settled": true, "thickest_mixed_layer_angstrom": 0.0, "contact_atoms": 23, "contact_atoms_over_3.6_angstrom_from_the_semiconductors": 16, "structure_from_the_learned_potential": {"lattice_angstrom": [[4.783, 2.761, 0.0], [-4.783, 2.761, 0.0], [3.144, 0.762, 37.459]], "species": ["Sc", "Pt", "Pt", "Pt", "Pt", "Pt", "Pt", "Sc", "N", "Ga", "Ga", "Ga", "N", "N", "Ga", "Ga", "Ga", "N", "N", "N", "Ga", "Ga", "Ga", "N", "N", "N", "Ga", "Ga", "Ga", "N", "N", "N", "Ga", "Ga", "Ga", "N", "N", "N", "Ga", "Ga", "Ga", "N", "N", "N", "Ga", "Ga", "Ga", "N", "N", "N", "Ga", "Ga", "Ga", "N", "N", "N", "Ga", "Ga", "Ga", "N", "N", "N", "Sc", "Sc", "Pt", "Pt", "Pt", "Pt", "Sc", "Pt", "Pt", "Pt", "Sc", "Pt", "Pt", "Pt", "Sc"], "cartesian_positions_angstrom": [[-0.001, 3.678, -15.448], [0.005, 0.935, -15.474], [-2.407, 2.294, -15.474], [2.403, 2.287, -15.476], [1.611, 3.66, -13.098], [3.988, 2.323, -13.101], [-0.825, 2.291, -13.101], [1.592, 0.917, -13.142], [1.594, 0.915, -10.222], [-1.513, 2.734, -10.718], [-0.059, 5.46, -10.72], [1.578, 2.838, -10.717], [-1.593, 0.916, -10.008], [0.001, 3.677, -9.962], [-1.593, 0.916, -8.072], [0.0, 3.678, -8.046], [1.594, 0.917, -8.159], [1.599, 2.738, -7.462], [-1.614, 2.763, -7.463], [4.798, 2.771, -7.461], [-1.602, 2.763, -5.506], [0.008, 0.005, -5.505], [1.597, 2.752, -5.506], [-3.188, 3.681, -4.863], [3.189, 3.68, -4.875], [-0.0, 3.68, -4.879], [-3.188, 3.682, -2.917], [3.188, 3.682, -2.917], [0.0, 3.682, -2.917], [-1.594, 2.761, -2.277], [0.0, 0.0, -2.277], [1.594, 2.761, -2.277], [-1.594, 2.761, -0.32], [0.0, 0.0, -0.32], [1.594, 2.761, -0.32], [-3.188, 3.682, 0.32], [3.188, 3.682, 0.32], [0.0, 3.682, 0.32], [-3.188, 3.682, 2.277], [3.188, 3.682, 2.277], [0.0, 3.682, 2.277], [-1.594, 2.761, 2.917], [0.0, 0.0, 2.917], [1.594, 2.761, 2.917], [-1.593, 2.764, 4.849], [0.0, 0.003, 4.854], [1.596, 2.765, 4.854], [-3.187, 3.682, 5.519], [3.189, 3.688, 5.524], [-0.001, 3.682, 5.519], [-3.187, 3.679, 7.438], [-0.001, 3.678, 7.438], [-1.594, 0.936, 7.445], [-0.005, 5.517, 8.103], [1.599, 2.756, 8.103], [-1.595, 2.781, 8.148], [4.737, 2.759, 10.005], [1.648, 2.758, 10.006], [-1.594, 2.855, 10.069], [-1.592, 0.993, 10.713], [0.074, 3.669, 10.816], [1.523, 0.907, 10.819], [0.221, 1.989, 12.366], [-3.414, 1.979, 12.371], [3.206, 2.944, 12.84], [0.772, 3.088, 14.669], [-4.048, 3.107, 14.694], [-1.674, 4.371, 14.988], [-1.639, 1.692, 15.139], [-0.038, 1.689, 17.3], [-2.448, 3.073, 17.31], [2.327, 3.063, 17.317], [-0.043, 4.448, 17.214], [1.545, 4.447, 19.63], [3.942, 3.064, 19.641], [-0.843, 3.069, 19.64], [1.547, 1.683, 19.671]]}, "structure_relaxed_in_r2scan": {"lattice_angstrom": [[4.783, 2.761, 0.0], [-4.783, 2.761, 0.0], [3.131, 0.78, 37.497]], "species": ["Sc", "Pt", "Pt", "Pt", "Pt", "Pt", "Pt", "Sc", "N", "Ga", "Ga", "Ga", "N", "N", "Ga", "Ga", "Ga", "N", "N", "N", "Ga", "Ga", "Ga", "N", "N", "N", "Ga", "Ga", "Ga", "N", "N", "N", "Ga", "Ga", "Ga", "N", "N", "N", "Ga", "Ga", "Ga", "N", "N", "N", "Ga", "Ga", "Ga", "N", "N", "N", "Ga", "Ga", "Ga", "N", "N", "N", "Ga", "Ga", "Ga", "N", "N", "N", "Sc", "Sc", "Pt", "Pt", "Pt", "Pt", "Sc", "Pt", "Pt", "Pt", "Sc", "Pt", "Pt", "Pt", "Sc"], "cartesian_positions_angstrom": [[-0.021, 3.704, -15.445], [-0.012, 0.962, -15.5], [-2.428, 2.309, -15.493], [2.392, 2.308, -15.499], [1.593, 3.668, -13.117], [3.989, 2.343, -13.114], [-0.835, 2.316, -13.12], [1.584, 0.931, -13.2], [1.595, 0.919, -10.182], [-1.523, 2.733, -10.737], [-0.055, 5.469, -10.736], [1.584, 2.835, -10.742], [-1.592, 0.918, -10.001], [0.001, 3.678, -9.971], [-1.593, 0.919, -8.083], [0.001, 3.68, -8.068], [1.595, 0.92, -8.169], [1.598, 2.741, -7.45], [-1.612, 2.767, -7.45], [4.799, 2.772, -7.45], [-1.603, 2.764, -5.512], [0.008, 0.005, -5.512], [1.596, 2.751, -5.512], [-3.188, 3.681, -4.847], [3.189, 3.681, -4.86], [0.0, 3.681, -4.862], [-3.188, 3.682, -2.917], [3.188, 3.682, -2.917], [0.0, 3.682, -2.917], [-1.594, 2.761, -2.277], [0.0, 0.0, -2.277], [1.594, 2.761, -2.277], [-1.594, 2.761, -0.32], [0.0, 0.0, -0.32], [1.594, 2.761, -0.32], [-3.188, 3.682, 0.32], [3.188, 3.682, 0.32], [0.0, 3.682, 0.32], [-3.188, 3.682, 2.277], [3.188, 3.682, 2.277], [0.0, 3.682, 2.277], [-1.594, 2.761, 2.917], [0.0, 0.0, 2.917], [1.594, 2.761, 2.917], [-1.591, 2.753, 4.858], [0.002, -0.007, 4.863], [1.6, 2.755, 4.862], [-3.184, 3.672, 5.507], [3.192, 3.678, 5.518], [0.003, 3.672, 5.506], [-3.179, 3.662, 7.448], [0.006, 3.661, 7.448], [-1.587, 0.916, 7.466], [0.008, 5.498, 8.084], [1.601, 2.737, 8.087], [-1.586, 2.764, 8.127], [4.758, 2.73, 10.021], [1.646, 2.729, 10.025], [-1.583, 2.806, 10.087], [-1.58, 0.941, 10.649], [0.078, 3.645, 10.795], [1.54, 0.88, 10.793], [0.281, 2.048, 12.452], [-3.442, 2.034, 12.462], [3.222, 3.012, 12.81], [0.748, 3.13, 14.738], [-4.033, 3.147, 14.736], [-1.692, 4.445, 14.977], [-1.632, 1.735, 15.184], [-0.064, 1.725, 17.352], [-2.488, 3.115, 17.328], [2.289, 3.1, 17.339], [-0.092, 4.488, 17.235], [1.509, 4.485, 19.652], [3.908, 3.104, 19.659], [-0.879, 3.109, 19.658], [1.518, 1.724, 19.688]]}}], "notes_on_the_results": {"notes": ["at electron barriers under 0.29 eV the Fermi level is inside r²SCAN's own conduction band, whose electrons may hold the barrier up", "the search could add or remove atoms at the chemical potentials given, as if from a reservoir, and the interface energy includes what that gained; had the two crystals been their only source, with pure elements left over, the same cells would give 2.55 J/m², or less if those elements reacted in turn"]}, "run_times": ["structure search with the learned potential PET-MAD, 2 runs (77 to 130 atoms): 261 to 396 s each on 16 vCPUs (Intel Xeon).", "r²SCAN relaxation in our DFT code (77 atoms): 191 s on 16 vCPUs (AMD EPYC).", "r²SCAN single point in our DFT code (77 atoms): 227 s on 16 vCPUs (AMD EPYC)."]}